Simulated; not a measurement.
{"formula": "Ti4Mn3Pt", "space_group": "Pmmm", "property": "orbital make-up of the electronic states", "method": {"name": "r²SCAN, with Löwdin's projections of the states", "program": "our DFT code", "known_error": "In our tests on 61 crystals, our DFT code and VASP agreed within 0.05 eV on a centre and 1 point on a share nine times in ten, but another choice of orbitals often changes a share by 10 to 60% of itself, and typically moves a centre by 0.1 eV, or by 0.3 for an early metal's d and 0.7 for a metal's p."}, "notes": ["Our DFT code projects the states on free atoms' orbitals, made orthogonal by Löwdin's method, and our own script averages over energy, so counts and shares are approximate.", "A shell's centre is the mean energy of the middle 80% of its filled states, over all its element's atoms, and its marks are the means around their 10% and 90% points. Its count includes its share of the bonds, so a formally empty shell has one too.", "Energies are from the Fermi level, and states are counted down to −12 eV, or −17 for Ti 3d. A shell may have gaps between its marks, so its centre is a mean and needn't be a level. Weight in a distant band can pull a mark far out, and the centre too.", "Densities of states are of both spins, and are converged to about 5%, except beside narrow peaks and in dips. Those at the Fermi level are averaged over about 0.1 eV, so beside a steep edge they take in its tail.", "The rest of the states lies in shells that aren't named, such as most elements' outer s, or in no orbital, as between the atoms. Most metals' empty p shells aren't projected on, so their neighbours' counts and shares take in part of that weight.", "These states are calculated without spin–orbit coupling, which would split Pt 5d.", "The remaining notes are on the crystal's structure and ground state.", "r²SCAN can give a metal moments that are too large, or that the real one lacks, and can choose the wrong order."], "values": {"filled_shells": {"Ti 3d": {"electrons_per_atom": 2.9, "centre_eV": -1.97, "lower_mark_eV": -4.4, "upper_mark_eV": -0.6}, "Mn 3d": {"electrons_per_atom": 6.0, "centre_eV": -1.63, "lower_mark_eV": -2.9, "upper_mark_eV": -0.6}, "Pt 5d": {"electrons_per_atom": 8.8, "centre_eV": -4.72, "lower_mark_eV": -5.6, "upper_mark_eV": -2.8}}, "states_at_the_fermi_level_per_eV_per_atom": 0.45, "mean_states_per_eV_per_atom_in_ranges_from_the_fermi_level": {"−1.5 to 0 eV": 1.23, "−0.3 to 0 eV": 0.57, "0 to 0.3 eV": 0.47, "0 to 1.5 eV": 0.85}, "shares_at_the_fermi_level_percent": {"Mn 3d": 49, "Ti 3d": 29, "Pt 5d": 4, "the rest": 18}, "states_at_the_fermi_level_per_eV_per_atom_of_its_element": {"Ti 3d": 0.26, "Mn 3d": 0.59, "Pt 5d": 0.15}}, "structure": {"cell": {"a": 3.048, "b": 4.33, "c": 8.391}, "sites": [["Ti", "1a", 0, 0, 0], ["Ti", "1c", 0, 0, 0.5], ["Ti", "2r", 0, 0.5, 0.2347], ["Mn", "1f", 0.5, 0.5, 0], ["Mn", "2s", 0.5, 0, 0.2507], ["Pt", "1h", 0.5, 0.5, 0.5]], "relaxed_in": "r²SCAN", "starting_structure": "a calculated one from the Alexandria database"}, "ground_state": {"method": "r²SCAN", "program": "our DFT code", "energy_above_hull_meV_per_atom": 30, "magnetic_order": "ferrimagnetic"}, "notes_on_the_results": {"notes": ["Within 1.5 eV of the Fermi level the density of states, per eV and atom and averaged over about 0.1 eV, is highest (1.80) at −1.10 eV. It stays above half of that from −2.78 to −0.38 eV, which reaches beyond those 1.5 eV. Within 1.5 eV of the Fermi level it is lowest (0.42) at +0.40 eV."]}, "run_times": {"this_property": ["Our DFT code, r²SCAN single point with density of states (8 atoms, 480 k-points, 2,520-point k-mesh for the density of states, spin-polarised): 61 s on 16 vCPUs (AMD EPYC)."]}}